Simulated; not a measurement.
{"formula": "KF", "space_group": "Fm-3m", "property": "the optical frequencies, with the atoms that move in each", "method": {"name": "lattice dynamics at Γ, starting from the crystal as relaxed in revPBE", "program": "our DFT code", "run_in": "revPBE", "as_run": ["Our DFT code calculated the vibrations at Γ by perturbation theory in revPBE, for the relaxed crystal."], "in_general": "The harmonic frequencies at the zone centre of the primitive cell are calculated in the ground state's own method and magnetic order, for a metal or an insulator. They leave out the longitudinal shift, anharmonicity and the rest of the zone, so they can't show that a crystal is stable. Against 15 or more crystals' measurements, r²SCAN's and HSE06's highest frequency was typically 2 or 3% off, more if soft. Our DFT code gives the force constants, or VASP the forces on displaced atoms, from which our own scripts take them. The scripts impose the crystal's symmetry and the acoustic sum rule, and find the modes."}, "notes": ["Our DFT code calculated the vibrations at Γ by perturbation theory in revPBE, for the relaxed crystal."], "structure": {"cell": {"a": 5.554}, "sites": [["K", "4a", 0, 0, 0], ["F", "4b", 0.5, 0.5, 0.5]], "relaxed_in": "revPBE", "starting_structure": "a measured one from the Crystallography Open Database"}, "values": {"lowest_optical_vibration_at_Γ_in_cm⁻¹": 141, "highest_vibration_at_Γ_without_the_longitudinal_shift_in_cm⁻¹": 141}, "notes_on_the_results": {"notes": ["Optical vibrations at Γ in cm⁻¹: 141 (×3). Its kinetic energy is 67% F and 33% K. In a polar crystal these are the transverse frequencies.", "Each element's frequency in cm⁻¹, if one of its atoms moved in every primitive cell, all in step, with the other atoms held, as a root mean square over sites and directions: K 80 and F 115. That leaves out the forces between an atom and its own copies, the nearest 3.9 Å away, so an atom that moved alone could be far faster. The root mean square of all the frequencies at Γ, with the three acoustic ones as zero, is 99 cm⁻¹."]}, "run_times": {"this_calculation": ["Our DFT code, revPBE DFPT Γ-point phonons with their ground state (2 atoms, 6×6×6 k-mesh): 2 s on 4 vCPUs (Intel Xeon)."]}}